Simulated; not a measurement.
{"formula": "MgNi4O8", "space_group": "R-3m", "property": "altermagnetism and spin splitting", "method": {"name": "r²SCAN+U (U = 2.4 eV on Ni)", "program": "dft", "known_error": "Its classing of a given order agreed with a second analysis for all 137 antiferromagnets in our tests, so it is as sure as the calculated order and structure."}, "notes": ["These values belong to the calculated collinear order, which may well not be the real one, and another order would have others.", "The remaining notes are on the crystal's structure and ground state.", "In our tests on oxides of divalent Mn or Ni, the gap in r²SCAN with a U was mostly too narrow, by up to 1.8 eV.", "r²SCAN+U can choose the wrong magnetic order, or give one to a crystal that really has none."], "values": {"is_altermagnet": false, "largest_spin_moment_within_a_sphere_μB": 1.7}, "structure": {"cell": {"a": 5.65, "c": 14.648}, "sites": [["Mg", "3a", 0, 0, 0], ["Ni", "3b", 0, 0, 0.5], ["Ni", "9d", 0.5, 0, 0.5], ["O", "6c", 0, 0, 0.2312], ["O", "18h", 0.154, 0.846, 0.098]], "relaxed_in": "r²SCAN+U (U = 2.4 eV on Ni)", "starting_structure": "a calculated one from the Materials Project"}, "ground_state": {"method": "r²SCAN+U", "program": "dft", "energy_above_hull_meV_per_atom": 55, "magnetic_order": "antiferromagnetic"}, "notes_on_the_results": {"notes": ["In the calculated order, spins are opposed in 2/3 of the Ni1–Ni1 pairs at 5.65 Å and in 2/3 at 5.87 Å. An element's sites are numbered as they come in the structure. The real crystal's pattern can be another.", "It isn't an altermagnet, since a translation takes one spin's atoms to the other's, which makes the two spins' bands the same at every k-point. None of the orders that were searched is one."]}}